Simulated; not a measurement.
{"formula": "BaEr2CoO5", "space_group": "Pnma", "property": "orbital make-up of the electronic states", "method": {"name": "r²SCAN+U (U = 2.3 eV on Co), with Löwdin's projections of the states", "program": "our DFT code", "known_error": "In our tests on eleven compounds of Cr to Ni, VASP's U, which acts on other orbitals than our DFT code's, gave the d states 1 to 9 points more of the valence edge, in one made the lowest empty state another band's, and moved the d states' centre up by up to 0.4 eV and the anion's p down by up to 0.6 in the five where those were compared, while another choice of orbitals often changes a share by 10 to 60% of itself."}, "notes": ["Our DFT code projects the states on free atoms' orbitals, made orthogonal by Löwdin's method, and our own script averages over energy, so counts and shares are approximate.", "A shell's centre is the mean energy of the middle 80% of its filled states, over all its element's atoms, and its marks are the means around their 10% and 90% points. Its count includes its share of the bonds, so a formally empty shell has one too.", "What a shell has below the lowest energy that is counted, as in the 2s bands of N, O and F, is left out, so its count can be short.", "Energies are from the valence-band top, and states are counted down to −12 eV, or −17 for Ba 5p. A shell may have gaps between its marks, so its centre is a mean and needn't be a level. Weight in a distant band can pull a mark far out, and the centre too.", "The U lowers the filled states of the shell that it acts on and raises the empty ones, so these figures depend on its size.", "The shares of the highest filled and the lowest empty state are means over any states that are degenerate with them. Those within 0.3 eV can differ, since a flatter band nearby can outweigh that state.", "The rest of the states lies in shells that aren't named, such as most elements' outer s, or in no orbital, as between the atoms. Most metals' empty p shells aren't projected on, so their neighbours' counts and shares take in part of that weight.", "The empty d shell of Ba is projected on for the shares, and not for the counts.", "The d shells of Ba and Er are wide enough to take in part of the neighbours' states, so their weight in the filled states can be too high.", "These states are calculated without spin–orbit coupling, which would split Ba 5p.", "The remaining notes are on the crystal's structure and ground state.", "Er is calculated as trivalent, with its 4f electrons held in the core, so their moment and levels are left out. Its PAW file is pslibrary's, regenerated with an added f projector that was set by agreement with VASP.", "In our tests on oxides, the gap in r²SCAN with a U missed measured ones by 0.5 eV on average, and was about as often too wide as too narrow.", "r²SCAN+U can choose the wrong magnetic order, or give one to a crystal that really has none."], "caution": "The crystal's structure or ground state is in some doubt; see the notes after the results.", "values": {"filled_shells": {"Ba 5p": {"electrons_per_atom": 5.8, "centre_eV": -11.56, "lower_mark_eV": -11.8, "upper_mark_eV": -10.5}, "Er 5d": {"electrons_per_atom": 1.3, "centre_eV": -3.22, "lower_mark_eV": -5.0, "upper_mark_eV": -1.6}, "Co 3d": {"electrons_per_atom": 7.2, "centre_eV": -2.92, "lower_mark_eV": -5.1, "upper_mark_eV": -0.2}, "O 2p": {"electrons_per_atom": 5.1, "centre_eV": -2.5, "lower_mark_eV": -4.4, "upper_mark_eV": -0.9}}, "shares_within_0.3_eV_of_the_valence_band_top_percent": {"O 2p": 49, "Co 3d": 45, "Er 5d": 2, "Ba 5d": 1, "the rest": 3}, "shares_within_0.3_eV_of_the_conduction_band_bottom_percent": {"Co 3d": 64, "Er 5d": 13, "O 2p": 9, "Ba 5d": 7, "the rest": 6}, "shares_of_the_highest_filled_state_percent": {"O 2p": 61, "Co 3d": 33, "Er 5d": 3, "the rest": 3}, "shares_of_the_lowest_empty_state_percent": {"Co 3d": 47, "Er 5d": 22, "Ba 5d": 15, "O 2p": 11, "the rest": 5}}, "structure": {"cell": {"a": 12.181, "b": 5.672, "c": 7.003}, "sites": [["Ba", "4c", 0.0994, 0.25, 0.0791], ["Er", "4c", 0.2083, 0.25, 0.6213], ["Er", "4c", 0.4257, 0.25, 0.9018], ["Co", "4c", 0.3468, 0.25, 0.307], ["O", "4c", 0.3973, 0.25, 0.5783], ["O", "8d", 0.0654, 0.5022, 0.6659], ["O", "8d", 0.2246, 0.4997, 0.3628]], "relaxed_in": "r²SCAN+U (U = 2.3 eV on Co)", "starting_structure": "a measured one from the Crystallography Open Database"}, "ground_state": {"method": "r²SCAN+U", "program": "our DFT code", "energy_above_hull_meV_per_atom": 0, "magnetic_order_without_4f_moments": "antiferromagnetic"}, "notes_on_the_results": {"notes": ["The highest energy at which Ba 5p holds most of the states is −11.21 eV, and the next band begins 5.80 eV above that.", "The remaining notes are on the crystal's structure and ground state.", "The electrons with a U may settle in several states, and this is the lowest that a search found in this cell."]}, "run_times": {"this_property": ["Our DFT code, r²SCAN+U single point with density of states, 2 runs (72 atoms, 3×3×3 k-mesh, 245-point k-mesh for the density of states, spin-polarised): 18 min each on 16 vCPUs (AMD EPYC).", "Of these, the runs added for the analysis of the shells (methods run: r²SCAN+U) used 4.8 vCPU-hours.", "Of these, the runs added for the analysis of the band edges (methods run: r²SCAN+U) used 4.8 vCPU-hours.", "A calculation may also rest on runs that weren't added for it."]}}